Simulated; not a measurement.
{"material": "Ca(111) on W₂B(101) (CuAl₂ structure)", "family": "metal films on borides", "design": {"metal": "Ca(111)", "substrate": "W2B(101)"}, "interface": "Ca(111) on W₂B(101) (CuAl₂ structure)", "metal_structure": "fcc", "model": "A clean film on a clean face, at 0 K. It is strained to a common cell with at least six of its atoms to a layer, and never to a smaller one or a multiple of that, even where the two lattices match, so it usually meets the face at many different sites. The work of adhesion is the work to part them, or twice the metal's surface energy if that is less. The contact angle follows from it by the Young–Dupré equation.", "method": "r²SCAN+rVV10 with PAW at 450 eV, in the DFT code. The learned potential PET-MAD searched for the face's reconstruction and the film's placing, and DFT relaxed the lowest that it found, with the ceramic's lower half held and the film's outer layers rigid. There is no dipole correction. Each material's crystal and surface energy, and an insulator's band edges, were calculated once beforehand, and aren't among this design's timed runs.", "check_against_measurements": {"summary": "The work of adhesion was compared with published wetting, mostly read at second hand (Samsonov 1973, Passerone 2006 and 2007, and others). Nearly all is of liquid drops, whose works were divided by 0.78, the median ratio of the liquids' measured tensions to the calculated surface energies. On 18 pairs, changes were 1.21 J/m² off, against 1.36 for predicting none. All 18 were calculated to wet fully, though 13 were measured at over 90°, perhaps on oxidised faces. Each value is then twice the metal's surface energy, whatever the substrate. With one disputed pair, Cu on TiB₂, the method is no better than predicting no change. The height is unchecked. Those pairs are all on TiB₂, ZrB₂ and HfB₂, so the other borides are unchecked, as are films of Sb, Bi and compounds.", "properties": {"work of adhesion": {"bar": "missed, with an error in a change of 1.21 J/m² where at most 0.45 was allowed, and 55% of signs right where 80% were needed", "least_change_taken_as_resolved": "1.3 J/m²"}}}, "caution": "Some of these results are doubtful; see the notes after them.", "work_of_adhesion_J_per_m2": 1.12, "work_to_part_J_per_m2": 2.69, "work_to_part_before_sides_relax_J_per_m2": 3.11, "work_to_part_by_PET_MAD_J_per_m2": 2.19, "given_back_as_sides_relax_J_per_m2": {"film": 0.3, "ceramic": 0.11}, "contact_angle_degrees": 0, "metal_surface_energy_J_per_m2": 0.56, "ceramic_surface_energy_mean_of_both_faces_J_per_m2": 3.9, "first_layer_above_highest_ceramic_atom_angstrom": 2.16, "first_layer_to_nearest_ceramic_atom": {"Ca–W": {"least_angstrom": 2.95, "mean_angstrom": 3.08, "film_atoms": 8, "film_atoms_near_the_least": 8, "near_means_within_angstrom": 0.35}, "Ca–B": {"least_angstrom": 2.57, "mean_angstrom": 2.9, "film_atoms": 8, "film_atoms_near_the_least": 4, "near_means_within_angstrom": 0.35}}, "in_the_top_angstrom_of_a_cell_of_the_bare_face": "2 W and 1 B", "area_angstrom2": 101.4, "film_principal_strains": [0.0211, -0.069], "angle_as_laid_between_film_shortest_in_plane_bond_and_face_shortest_repeat_degrees": 25.0, "k_mesh": [4, 2, 1], "crystals": ["W₂B is indexed in I4/mcm, with a = 5.551 Å, c = 4.748 Å, as DFT relaxed it. It started from the Crystallography Open Database's entry 1511333, which PET-MAD relaxed first."], "structure_relaxed_by_PET_MAD": {"cell_angstrom": [[-5.816, 4.42, 0.0], [-11.304, -8.839, 0.0], [0.0, 0.0, 32.364]], "elements": ["W", "W", "W", "W", "W", "B", "B", "B", "B", "B", "W", "W", "W", "W", "W", "W", "W", "W", "W", "W", "B", "B", "B", "B", "B", "W", "W", "W", "W", "W", "W", "W", "W", "W", "W", "B", "B", "B", "B", "B", "W", "W", "W", "W", "W", "W", "W", "W", "W", "W", "B", "B", "B", "B", "B", "W", "W", "W", "W", "W", "W", "W", "W", "W", "W", "B", "B", "B", "B", "B", "W", "W", "W", "W", "W", "W", "W", "W", "W", "W", "B", "B", "B", "B", "B", "W", "W", "W", "W", "W", "Ca", "Ca", "Ca", "Ca", "Ca", "Ca", "Ca", "Ca", "Ca", "Ca", "Ca", "Ca", "Ca", "Ca", "Ca", "Ca", "Ca", "Ca", "Ca", "Ca", "Ca", "Ca", "Ca", "Ca", "Ca", "Ca", "Ca", "Ca", "Ca", "Ca", "Ca", "Ca"], "positions_angstrom": [[-10.026, -0.586, 5.5], [-5.439, -0.586, 5.5], [-0.852, -0.586, 5.5], [-13.385, -5.006, 5.5], [-8.797, -5.006, 5.5], [-12.243, -1.138, 5.567], [-7.656, -1.138, 5.567], [-3.068, -1.138, 5.567], [-15.601, -5.557, 5.567], [-11.014, -5.557, 5.567], [-11.164, -3.251, 5.92], [-6.576, -3.251, 5.92], [-7.805, 1.168, 5.92], [-3.218, 1.168, 5.92], [-9.935, -7.671, 5.92], [-8.857, -2.546, 7.037], [-4.27, -2.546, 7.037], [-5.499, 1.873, 7.037], [-12.216, -6.966, 7.037], [-13.444, -2.546, 7.037], [-7.681, -4.597, 7.468], [-8.91, -0.177, 7.468], [-4.323, -0.177, 7.468], [-16.856, -4.597, 7.468], [-12.269, -4.597, 7.468], [-11.193, -0.774, 7.722], [-6.605, -0.774, 7.722], [-2.018, -0.774, 7.722], [-14.551, -5.193, 7.722], [-9.964, -5.193, 7.722], [-11.18, -3.137, 8.917], [-6.592, -3.137, 8.917], [-7.821, 1.282, 8.917], [-3.234, 1.282, 8.917], [-9.951, -7.557, 8.917], [-8.888, -3.704, 9.205], [-10.117, 0.716, 9.205], [-5.53, 0.716, 9.205], [-0.942, 0.716, 9.205], [-13.475, -3.704, 9.205], [-8.964, -1.344, 9.494], [-4.377, -1.344, 9.494], [-5.606, 3.076, 9.494], [-12.322, -5.764, 9.494], [-7.735, -5.764, 9.494], [-11.27, -0.738, 10.736], [-6.674, -0.727, 10.724], [-2.083, -0.715, 10.74], [-14.617, -5.147, 10.763], [-10.039, -5.159, 10.76], [-10.082, -2.825, 10.983], [-5.491, -2.808, 10.974], [-6.725, 1.625, 10.995], [-2.134, 1.618, 11.019], [-14.668, -2.821, 11.006], [-12.387, -3.351, 11.334], [-7.798, -3.356, 11.312], [-9.024, 1.066, 11.312], [-4.435, 1.078, 11.325], [-11.156, -7.759, 11.345], [-9.071, -1.306, 12.484], [-4.462, -1.294, 12.496], [-5.686, 3.14, 12.514], [-12.412, -5.711, 12.543], [-7.848, -5.719, 12.51], [-11.425, -1.821, 12.893], [-6.829, -1.829, 12.83], [-8.014, 2.581, 12.804], [-3.456, 2.58, 12.884], [-10.18, -6.256, 12.922], [-10.165, -3.872, 13.18], [-5.59, -3.875, 13.115], [-6.78, 0.522, 13.116], [-2.218, 0.529, 13.194], [-14.733, -3.883, 13.22], [-12.433, -3.263, 14.436], [-7.874, -3.285, 14.374], [-9.082, 1.116, 14.312], [-4.548, 1.114, 14.393], [-11.234, -7.729, 14.446], [-12.448, -0.979, 14.438], [-7.839, -0.998, 14.422], [-3.31, -0.986, 14.595], [-4.53, 3.437, 14.624], [-11.224, -5.383, 14.596], [-10.13, -1.323, 14.792], [-5.546, -1.507, 14.745], [-6.823, 2.875, 14.765], [-13.51, -5.93, 14.822], [-8.913, -5.835, 14.844], [-9.693, 1.856, 17.28], [-7.265, -0.52, 16.924], [-12.413, -0.435, 16.98], [-9.952, -3.301, 16.907], [-11.29, -6.182, 17.229], [-14.221, -3.757, 16.952], [-2.514, 0.464, 16.782], [-5.294, 2.691, 17.308], [-8.134, 2.781, 20.488], [-5.308, 0.474, 20.409], [-6.09, -3.209, 20.482], [-9.029, -0.999, 20.357], [-9.49, -4.968, 20.449], [-12.413, -2.781, 20.371], [-13.273, -6.526, 20.425], [-16.103, -4.255, 20.522], [-1.207, 0.011, 23.661], [-4.115, 2.22, 23.661], [-4.76, -1.647, 23.661], [-7.668, 0.563, 23.661], [-8.313, -3.304, 23.661], [-11.221, -1.094, 23.661], [-11.866, -4.961, 23.661], [-14.774, -2.752, 23.661], [-9.822, 0.747, 26.864], [-6.914, -1.463, 26.864], [-13.375, -0.91, 26.864], [-10.466, -3.12, 26.864], [-11.112, -6.987, 26.864], [-14.02, -4.777, 26.864], [-3.36, 0.195, 26.864], [-6.268, 2.404, 26.864]]}, "structure_relaxed_by_DFT": {"cell_angstrom": [[-5.816, 4.42, 0.0], [-11.304, -8.839, 0.0], [0.0, 0.0, 32.364]], "elements": ["W", "W", "W", "W", "W", "B", "B", "B", "B", "B", "W", "W", "W", "W", "W", "W", "W", "W", "W", "W", "B", "B", "B", "B", "B", "W", "W", "W", "W", "W", "W", "W", "W", "W", "W", "B", "B", "B", "B", "B", "W", "W", "W", "W", "W", "W", "W", "W", "W", "W", "B", "B", "B", "B", "B", "W", "W", "W", "W", "W", "W", "W", "W", "W", "W", "B", "B", "B", "B", "B", "W", "W", "W", "W", "W", "W", "W", "W", "W", "W", "B", "B", "B", "B", "B", "W", "W", "W", "W", "W", "Ca", "Ca", "Ca", "Ca", "Ca", "Ca", "Ca", "Ca", "Ca", "Ca", "Ca", "Ca", "Ca", "Ca", "Ca", "Ca", "Ca", "Ca", "Ca", "Ca", "Ca", "Ca", "Ca", "Ca", "Ca", "Ca", "Ca", "Ca", "Ca", "Ca", "Ca", "Ca"], "positions_angstrom": [[-10.026, -0.586, 5.5], [-5.439, -0.586, 5.5], [-0.852, -0.586, 5.5], [-13.385, -5.006, 5.5], [-8.797, -5.006, 5.5], [-12.243, -1.138, 5.567], [-7.656, -1.138, 5.567], [-3.068, -1.138, 5.567], [-15.601, -5.557, 5.567], [-11.014, -5.557, 5.567], [-11.164, -3.251, 5.92], [-6.576, -3.251, 5.92], [-7.805, 1.168, 5.92], [-3.218, 1.168, 5.92], [-9.935, -7.671, 5.92], [-8.857, -2.546, 7.037], [-4.27, -2.546, 7.037], [-5.499, 1.873, 7.037], [-12.216, -6.966, 7.037], [-13.444, -2.546, 7.037], [-7.681, -4.597, 7.468], [-8.91, -0.177, 7.468], [-4.323, -0.177, 7.468], [-16.856, -4.597, 7.468], [-12.269, -4.597, 7.468], [-11.193, -0.774, 7.722], [-6.605, -0.774, 7.722], [-2.018, -0.774, 7.722], [-14.551, -5.193, 7.722], [-9.964, -5.193, 7.722], [-11.18, -3.137, 8.917], [-6.592, -3.137, 8.917], [-7.821, 1.282, 8.917], [-3.234, 1.282, 8.917], [-9.951, -7.557, 8.917], [-8.888, -3.704, 9.205], [-10.117, 0.716, 9.205], [-5.53, 0.716, 9.205], [-0.942, 0.716, 9.205], [-13.475, -3.704, 9.205], [-8.964, -1.344, 9.494], [-4.377, -1.344, 9.494], [-5.606, 3.076, 9.494], [-12.322, -5.764, 9.494], [-7.735, -5.764, 9.494], [-11.269, -0.732, 10.738], [-6.678, -0.724, 10.724], [-2.082, -0.715, 10.735], [-14.615, -5.14, 10.755], [-10.037, -5.149, 10.761], [-10.077, -2.826, 10.964], [-5.486, -2.819, 10.95], [-6.712, 1.611, 10.965], [-2.127, 1.612, 10.988], [-14.663, -2.819, 10.983], [-12.384, -3.32, 11.326], [-7.8, -3.324, 11.307], [-9.023, 1.095, 11.3], [-4.432, 1.105, 11.309], [-11.149, -7.734, 11.329], [-9.092, -1.291, 12.472], [-4.483, -1.281, 12.458], [-5.7, 3.145, 12.489], [-12.418, -5.7, 12.514], [-7.857, -5.708, 12.492], [-11.433, -1.774, 12.922], [-6.85, -1.787, 12.856], [-8.058, 2.631, 12.854], [-3.469, 2.619, 12.899], [-10.191, -6.21, 12.944], [-10.152, -3.838, 13.164], [-5.582, -3.829, 13.103], [-6.787, 0.56, 13.108], [-2.198, 0.548, 13.151], [-14.724, -3.87, 13.184], [-12.437, -3.293, 14.414], [-7.869, -3.285, 14.367], [-9.099, 1.118, 14.301], [-4.531, 1.094, 14.34], [-11.228, -7.753, 14.408], [-12.44, -0.988, 14.408], [-7.854, -0.999, 14.385], [-3.29, -1.01, 14.476], [-4.52, 3.415, 14.563], [-11.222, -5.412, 14.536], [-10.142, -1.263, 14.794], [-5.557, -1.41, 14.717], [-6.798, 2.921, 14.739], [-13.512, -5.904, 14.798], [-8.923, -5.784, 14.816], [-9.959, 1.832, 17.244], [-7.481, -0.508, 16.881], [-12.518, -0.594, 16.993], [-10.045, -3.412, 16.811], [-11.482, -6.197, 17.18], [-14.508, -3.775, 16.797], [-2.496, 0.279, 16.696], [-5.176, 2.417, 17.24], [-8.164, 2.698, 20.36], [-5.371, 0.359, 20.35], [-6.146, -3.288, 20.464], [-9.108, -1.092, 20.258], [-9.544, -5.041, 20.331], [-12.49, -2.88, 20.261], [-13.367, -6.61, 20.328], [-16.178, -4.319, 20.434], [-1.214, 0.025, 23.587], [-4.122, 2.234, 23.587], [-4.768, -1.633, 23.587], [-7.676, 0.577, 23.587], [-8.32, -3.29, 23.587], [-11.228, -1.08, 23.587], [-11.874, -4.947, 23.587], [-14.782, -2.738, 23.587], [-9.829, 0.761, 26.79], [-6.921, -1.449, 26.79], [-13.382, -0.896, 26.79], [-10.474, -3.106, 26.79], [-11.119, -6.973, 26.79], [-14.027, -4.763, 26.79], [-3.368, 0.209, 26.79], [-6.276, 2.418, 26.79]]}, "work_of_adhesion_is_capped": "The calculated work to part is larger than the metal's own work of cohesion, so the work of adhesion is the latter. The work to part is the interface's, and a margin of under about 0.1 J/m² doesn't settle which would break first.", "notes_on_the_results": {"warnings": ["The first layer's atoms have moved sideways against one another by 0.8 Å in rms, so that layer has turned or rearranged under the rest of the film, and the results are for that structure. In PET-MAD this placing takes 2.19 J/m² to part, against a median of 2.19 for all 16."]}, "run_times": ["search of a film's placings with PET-MAD (122 atoms): 128 s on 16 vCPUs (AMD EPYC).", "r²SCAN+rVV10 relaxation of a slab, 5 runs (32 to 122 atoms): 31 to 1,247 s each on 16 vCPUs (AMD EPYC, Intel Xeon)."]}